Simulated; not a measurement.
{"formula": "BaGd2Cl8", "space_group": "C2/m", "property": "electric field gradients and quadrupole couplings", "method": {"name": "r²SCAN+rVV10", "program": "dft", "known_error": "In our tests on 74 crystals, none a known magnet or with a U, 83 quadrupole couplings lay typically 10% from the measured ones, but small ones can be far off, and in four salts with nearly degenerate d orbitals Fe's Mössbauer splittings were mostly 1.6 to 3 times too large."}, "notes": ["The gradients are for atoms at rest. Vzz is the tensor's principal value of largest size. A coupling is the size of eQVzz/h, for the isotope's tabulated quadrupole moment Q (Stone, IAEA, INDC(NDS)-0833, 2021). A site's number counts its element's sites in the structure's order.", "Spin–orbit coupling is left out, which can move the gradients at and beside Gd. In our tests it moved some heavy elements' by next to nothing, and Bi's in Bi₂Se₃ by over half.", "The gradient at Gd is less sure than the known error says: in our tests on three metals, Gd's was 0.4 to 1.6 times the measured one.", "The gradients are those of the magnetic state, whose order, uneven filling of the orbitals or slight distortion can give a site a gradient or an asymmetry that the structure's symmetry forbids. Where it makes a site's atoms differ, the largest is given. An NQR line leaves out the hyperfine field of that order, which would split it.", "The remaining notes are on the crystal's structure and ground state.", "The gap of a halide in r²SCAN+rVV10 is typically 25 to 35% too narrow, by our tests.", "r²SCAN+rVV10 can choose the wrong magnetic order, or give one to a crystal that really has none."], "caution": "Some of these results are doubtful; see the notes after them.", "values": {"sites": {"Ba": {"Vzz_1e21_V_per_m2": 6.15, "asymmetry": 0.65, "isotope": "137Ba", "quadrupole_coupling_size_MHz": 35.1, "highest_NQR_line_MHz": 18.7}, "Gd": {"Vzz_1e21_V_per_m2": 7.44, "asymmetry": 0.11, "isotope": "155Gd", "quadrupole_coupling_size_MHz": 228, "highest_NQR_line_MHz": 114}, "Cl1": {"Vzz_1e21_V_per_m2": 7.05, "asymmetry": 0.61, "Vzz_axis": "along c", "isotope": "35Cl", "quadrupole_coupling_size_MHz": 13.9, "highest_NQR_line_MHz": 7.39}, "Cl2": {"Vzz_1e21_V_per_m2": -7.66, "asymmetry": 0.39, "Vzz_axis": "at 76° to its shortest bond (to Gd)", "isotope": "35Cl", "quadrupole_coupling_size_MHz": 15.1, "highest_NQR_line_MHz": 7.75}, "Cl3": {"Vzz_1e21_V_per_m2": -3.89, "asymmetry": 0.96, "Vzz_axis": "at 82° to its shortest bond (to Gd)", "isotope": "35Cl", "quadrupole_coupling_size_MHz": 7.69, "highest_NQR_line_MHz": 4.4}}}, "structure": {"cell": {"a": 8.471, "b": 12.446, "c": 5.302, "beta": 102.83}, "sites": [["Ba", "2a", 0, 0, 0], ["Gd", "4h", 0, 0.3202, 0.5], ["Cl", "4g", 0, 0.2514, 0], ["Cl", "4i", 0.3874, 0, 0.2016], ["Cl", "8j", 0.1916, 0.1327, 0.578]], "relaxed_in": "r²SCAN+rVV10", "starting_structure": "a calculated one from the Alexandria database"}, "ground_state": {"method": "r²SCAN+rVV10", "program": "dft", "energy_above_hull_meV_per_atom": 21, "magnetic_order": "ferromagnetic", "kind_of_order_is_decided_in_this_method": false}, "notes_on_the_results": {"notes": ["By Löwdin's projections, Cl1's p orbital along the axis of Vzz holds 1.74 electrons, and the two across it 1.86 each on average; Cl2's p orbital along the axis of Vzz holds 1.88 electrons, and the two across it 1.78 each on average; Cl3's p orbital along the axis of Vzz holds 1.87 electrons, and the two across it 1.80 each on average. These counts move charge from anions to cations, so they compare only between sites with like neighbours, and to about 0.03 electron. In our tests an imbalance of under 0.2 electron followed the gradient poorly.", "Where the asymmetry is near 1, Vzz's sign and axis say little.", "The remaining notes are on the crystal's structure and ground state.", "The magnetic order is undecided, since the lowest states are too close to rank with confidence."]}, "run_times": {"this_property": ["r²SCAN+rVV10 single point with electric field gradients (11 atoms, 162 k-points, spin-polarised): 69 s on 16 vCPUs (Intel Xeon).", "r²SCAN+rVV10 single point (11 atoms, 162 k-points, spin-polarised): 51 s on 16 vCPUs (Intel Xeon).", "Together these used 32 vCPU-minutes."]}}